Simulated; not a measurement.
{"formula": "C11H17N3O4S", "space_group": "P-1", "property": "spin–orbit splittings at the band edges", "method": {"name": "r²SCAN with spin–orbit coupling", "program": "dft", "known_error": "In our tests on 11 semiconductors with no atom heavier than tellurium, r²SCAN's split-off energies were typically 5% under the measured ones (in Carrier and Wei, arXiv:cond-mat/0403409), while its gaps are usually too narrow, and its spin splittings have had only one test against measurement (Sakano et al., arXiv:1205.3005)."}, "notes": ["The bands, and so the gap, were made self-consistent with spin–orbit coupling, with no atom moved.", "The crystal has an inversion, which with time reversal keeps every level twofold, so no band's spins are split.", "Coordinates of k are in the reciprocal axes of the conventional cell.", "The remaining notes are on the crystal's structure and ground state.", "In a crystal of molecules, the gap in r²SCAN+rVV10 was typically 35 to 45% narrower than by G₀W₀ in our tests."], "values": {"r²SCAN_gap_without_the_coupling_eV": 2.66, "r²SCAN_gap_with_the_coupling_eV": 2.66, "valence_top_at": "near k = (0.46, 0.04, 0.42)", "conduction_bottom_at": "zone-boundary point k = (0.5, 0.5, 0.5)", "valence_spin_splitting_meV": 0, "valence_spin_splitting_coefficient_α_eV_Å": 0, "conduction_spin_splitting_meV": 0, "conduction_spin_splitting_coefficient_α_eV_Å": 0}, "structure": {"cell": {"a": 7.193, "b": 9.528, "c": 10.816, "alpha": 73.64, "beta": 72.39, "gamma": 70.26}, "sites": [["C", "2i", 0.0352, 0.1132, 0.2546], ["C", "2i", 0.0553, 0.2312, 0.5616], ["C", "2i", 0.142, 0.1787, 0.1255], ["C", "2i", 0.1584, 0.3259, 0.1048], ["C", "2i", 0.2267, 0.6063, 0.0647], ["C", "2i", 0.2275, 0.0959, 0.0239], ["C", "2i", 0.2683, 0.389, 0.9843], ["C", "2i", 0.3327, 0.1603, 0.9026], ["C", "2i", 0.3564, 0.306, 0.8824], ["C", "2i", 0.3678, 0.4877, 0.681], ["C", "2i", 0.3906, 0.9453, 0.8127], ["H", "2i", 0.0574, 0.8113, 0.6766], ["H", "2i", 0.0614, 0.6338, 0.0961], ["H", "2i", 0.115, 0.5619, 0.3967], ["H", "2i", 0.0934, 0.3864, 0.1856], ["H", "2i", 0.1816, 0.0057, 0.5429], ["H", "2i", 0.2069, 0.716, 0.3002], ["H", "2i", 0.2099, 0.9831, 0.042], ["H", "2i", 0.2293, 0.952, 0.8387], ["H", "2i", 0.4842, 0.8082, 0.5019], ["H", "2i", 0.2731, 0.7108, 0.0269], ["H", "2i", 0.2829, 0.5802, 0.7339], ["H", "2i", 0.2959, 0.5387, 0.1474], ["H", "2i", 0.2663, 0.453, 0.645], ["H", "2i", 0.3993, 0.8556, 0.3778], ["H", "2i", 0.4655, 0.8633, 0.8883], ["H", "2i", 0.4635, 0.9116, 0.7175], ["H", "2i", 0.4834, 0.5241, 0.5983], ["O", "2i", 0.3007, 0.5274, 0.9576], ["O", "2i", 0.3563, 0.845, 0.4734], ["O", "2i", 0.4175, 0.0917, 0.797], ["O", "2i", 0.4743, 0.3598, 0.7654], ["N", "2i", 0.0481, 0.9701, 0.2848], ["N", "2i", 0.0715, 0.0807, 0.5987], ["N", "2i", 0.0938, 0.6766, 0.3673], ["S", "2i", 0.2243, 0.2951, 0.4273]], "relaxed_in": "r²SCAN+rVV10", "starting_structure": "a measured one from the Crystallography Open Database"}, "ground_state": {"method": "r²SCAN+rVV10", "program": "dft", "energy_above_hull_meV_per_atom": 241, "magnetic_order": "none"}, "notes_on_the_results": {"notes": ["Without the coupling, neither edge is a threefold level that lies clear of the other bands, so no split-off energy is given.", "The remaining notes are on the crystal's structure and ground state.", "Its volume ends 6% smaller than in the measured structure from which it began. The calculation leaves out thermal and zero-point expansion."]}, "run_times": {"this_property": ["r²SCAN single point, 2 runs (72 atoms): 7 s (18 k-points) and 21 s (72 k-points) on 16 vCPUs (AMD EPYC).", "r²SCAN single point with band energies, 3 runs (72 atoms, 18 k-points): from 9 s (bands at 15 k-points) to 31 s (bands at 59 k-points) on 16 vCPUs, summing to 66 s.", "r²SCAN+SOC single point with band energies (72 atoms, 18 k-points, with a search for the band edges over many further k-points): 46 s on 16 vCPUs (Intel Xeon).", "Together these used 37 vCPU-minutes."]}}